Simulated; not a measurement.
{"material": "amorphous La₂Hf₂O₇", "defect": "F in place of O", "method": "These results are calculated by density functional theory, in the hybrid HSE06 unless a key names another functional. The film is modelled by 6 periodic cells, with no surface, which were chosen from 8 for a low energy and a wide gap. First the learned potential PET-MAD-S 1.6 quenched them from the melt at about 80 K/ps, with springs to keep hot anions from pairing. r²SCAN then aged each by keeping whichever of over 100 local disturbances lowered it, and r²SCAN+rVV10 relaxed it to zero stress. Plain r²SCAN then relaxed its atoms once more. Each site is a random O atom of a cell. The film only relaxes about the defect, and isn't melted or annealed with it, so an impurity that was there during growth may be bonded otherwise. Our plane-wave PAW DFT code relaxed each charge at fixed volume and spin, first in r²SCAN (500 eV) from distorted starts and from the neighbouring charges' structures, and then in HSE06 (450 eV) from the best of those, at Γ. Spin–orbit coupling and zero-point motion are left out. Charged cells have Kumagai and Oba's correction, and vertical levels that of Gake et al., both in our own code, with the film's dielectric constants from perturbation theory in r²SCAN, at Γ in one to three of its cells.", "known_error": "In our tests, mostly on vacancies, H and main-group guests in oxides and nitrides, a site's thermodynamic level in HSE06 moved by 0.05 eV in VASP at the same structures (root mean square), by 0.2 in a cell four times as large, and by 0.2 with 60% more starts, which moved a mean of six sites by 0.1. Most hardly moved, and a few by 1 eV or more. Those starts moved HSE06's vertical levels by 0.4 eV, and formation energies in both HSE06 and r²SCAN by 0.2, apart from two sites in Si₃N₄. Where we compared them, HSE06's gaps of such cells lay from about 1.5 eV under measured ones (SiO₂ and AlN) to about 1 over (Nb₂O₅), so whether a level near an edge is in a real film's gap isn't settled.", "check_against_measurements": "In HSE06, eleven vertical levels in amorphous oxides were 0.9 eV from measured absorption, photoemission and detrapping energies (root mean square), which misses our bar of 0.6, though an absorption also has the attraction that these leave out. The error in a change was 1.2 eV, against 2.1 for predicting none. HSE06's thermodynamic levels in two silicate glasses failed against redox potentials in melts: under 80% of pairs were in order, and changes were worse than predicting none. A melt compensates each charge and these cells don't, and the errors follow the defect's charge, by about 1 eV for each unit.", "definitions": "A level is the Fermi level at which two relaxed charges are equal in energy, whatever barrier lies between them. A vertical level keeps the atoms of its first charge, and has no attraction between electron and hole. Each method's edges are its own highest filled and lowest empty levels of the same cell with nothing added. They can be tail states, and they and the film's own traps can lie on the miscoordinated atoms that a fast quench leaves. U is the level at which a charge gains an electron less that at which it loses one. It is given only at sites where every carrier is on or beside the defect, so its mean needn't be the difference of the mean levels. A carrier counts as spread if under about half of it lies in a sphere of 15 atoms' volume. So small a cell can't hold a shallow, hydrogen-like state. A state with no unpaired electron is spin-restricted. Each method has its own state of each charge, which is the lowest that it found, except that one with a spread carrier has to be 0.7 eV lower to count, and one with a carrier trapped elsewhere 0.5 eV. Charges that weren't tried can be lower, as the film itself can trap further carriers. A bond is any contact within 0.45 Å of the covalent radii's sum that no third atom bridges at over 80°. Formation energies have the Fermi level at the method's own valence edge, and exchange atoms with F₂ molecules and O₂ molecules. They leave out what the glass itself gained, where undoing the defect shows a gain. An atom's spin or share is that in its Voronoi cell.", "charges_tried": ["+1", "0", "−1"], "site": "5 of 6", "place_angstrom": [9.85, 11.44, 5.93], "bonds_of_the_O_that_was_there_in_r2scan": "Hf at 2.04, Hf at 2.07, La at 2.40 Å", "the_host_cells_atoms_by_number_of_bonds_in_r2scan": {"Hf": {"5": 2, "6": 14, "7": 4}, "La": {"5": 2, "6": 7, "7": 5, "8": 5, "9": 1}, "O": {"3": 24, "4": 44, "5": 2}}, "structure_before_relaxing_made_from_the_r2scan_host": {"lattice_angstrom": [[11.899, -0.365, -0.231], [-0.368, 11.691, 0.046], [-0.236, 0.042, 11.936]], "positions_angstrom": {"Hf1": [4.36, 4.83, 10.42], "Hf2": [-0.36, 4.42, 7.81], "Hf3": [10.73, 1.44, 4.86], "Hf4": [8.72, 1.17, 11.61], "Hf5": [6.65, 6.74, 0.29], "Hf6": [11.74, 10.72, 6.38], "Hf7": [5.4, 2.03, 7.09], "Hf8": [2.79, 7.73, 11.57], "Hf9": [5.61, 8.45, 5.95], "Hf10": [6.0, 10.25, 0.56], "Hf11": [6.5, 5.55, 7.18], "Hf12": [2.76, 11.02, 0.64], "Hf13": [8.7, 8.66, 7.18], "Hf14": [7.12, 3.21, 9.58], "Hf15": [0.74, 11.74, 2.92], "Hf16": [0.23, 8.79, 0.29], "Hf17": [10.09, 6.16, 1.78], "Hf18": [4.62, 1.49, 10.52], "Hf19": [5.5, 7.94, 9.35], "Hf20": [1.85, 5.92, 2.36], "La21": [-0.14, 8.06, 8.84], "La22": [0.71, 4.79, 11.11], "La23": [3.4, 2.8, 1.83], "La24": [7.31, 3.71, 1.19], "La25": [11.99, 7.3, 4.8], "La26": [2.93, 6.33, 7.58], "La27": [9.12, 5.72, 10.31], "La28": [10.98, 2.93, 1.85], "La29": [7.02, 1.03, 3.57], "La30": [3.44, -0.05, 5.24], "La31": [1.87, 1.81, 8.21], "La32": [3.19, 10.28, 8.99], "La33": [7.8, 8.74, 3.3], "La34": [9.36, 0.71, 7.9], "La35": [5.45, 5.25, 4.05], "La36": [9.36, 4.45, 4.96], "La37": [8.66, 9.44, 10.55], "La38": [0.07, 0.48, 10.92], "La39": [1.88, 3.38, 5.0], "La40": [3.7, 8.69, 3.12], "O41": [1.29, 7.78, 7.06], "O42": [9.64, 0.12, 10.1], "O43": [6.62, 1.69, 10.95], "O44": [0.68, 1.42, 6.04], "O45": [7.0, 8.5, 1.05], "O46": [8.78, 3.09, 10.68], "O47": [7.85, 4.75, 8.45], "O48": [10.32, 2.72, 6.73], "O49": [5.09, 5.92, 8.73], "O50": [0.65, 10.6, 4.66], "O51": [2.71, 0.61, 10.42], "O52": [10.71, 8.88, 6.57], "O53": [8.85, 2.06, 4.51], "O54": [3.42, 2.11, 6.47], "O55": [6.28, 10.62, 2.55], "O56": [11.52, 3.2, 4.21], "O57": [5.49, 9.63, 10.47], "O58": [7.5, 9.18, 5.56], "O59": [4.84, 6.54, 6.11], "O60": [4.14, 9.15, 0.79], "O61": [2.59, 5.08, 9.62], "O62": [9.22, 4.46, 2.61], "O63": [2.23, 7.07, 4.05], "O64": [4.69, 6.82, 11.15], "O65": [7.81, 10.96, 0.09], "O66": [1.83, 11.06, 7.26], "O67": [4.22, 9.64, 5.16], "O68": [-0.05, 6.1, 2.98], "O69": [11.06, 9.44, 10.42], "O70": [7.27, 1.94, 8.03], "O71": [8.5, 1.77, 1.54], "O72": [8.41, 5.88, 0.6], "O73": [2.38, 1.5, 3.67], "O74": [8.27, 10.13, 8.27], "O75": [7.48, 5.72, 5.44], "O76": [6.91, 7.59, 7.59], "O77": [1.32, 3.99, 1.63], "O78": [6.42, 4.71, 10.98], "O79": [11.2, 5.35, 9.08], "O80": [2.66, 5.85, 12.44], "O81": [10.92, 1.37, 0.15], "O82": [5.02, 3.19, 9.2], "O83": [7.24, 7.44, 10.39], "O84": [5.66, 3.89, 6.37], "O85": [4.77, 9.0, 7.75], "O86": [11.01, 5.53, 6.2], "O87": [10.32, 7.76, 0.46], "O88": [5.79, 7.75, 3.93], "O89": [1.85, 9.72, 11.23], "O90": [11.32, 0.68, 3.07], "O91": [0.34, 10.52, 1.32], "O92": [1.78, 7.91, 1.48], "O93": [3.21, 4.65, 3.4], "O94": [5.77, 2.87, 2.82], "O95": [1.49, 4.3, 7.12], "O96": [9.46, 7.66, 8.78], "O97": [2.02, 0.97, 1.05], "O98": [0.25, 3.07, 9.37], "O99": [-0.05, 0.22, 8.43], "O100": [5.94, 5.64, 1.81], "O101": [0.79, 7.34, 10.96], "O102": [4.95, 0.15, 0.26], "O103": [3.96, 3.14, 11.55], "O104": [9.7, 7.32, 3.42], "O105": [10.92, 4.94, 0.22], "O106": [3.21, 7.97, 9.54], "O107": [2.75, 10.79, 2.68], "O108": [4.66, 0.71, 8.61], "O109": [5.71, 0.85, 5.55], "F110": [9.85, 11.44, 5.93]}}, "gap_in_hse06_ev": 5.45, "gap_in_r2scan_ev": 4.37, "levels": [{"charges": "+1/0", "above_valence_edge_in_hse06_ev": 4.69, "below_conduction_edge_in_hse06_ev": 0.76, "above_valence_edge_in_r2scan_ev": 3.85, "notes_on_hse06": ["Here a carrier lies mainly on the film's atoms beyond the defect's first neighbours at charge 0, in a trap that the film has anyway or that the defect made."]}, {"charges": "0/−1", "above_valence_edge_in_hse06_ev": 4.4, "below_conduction_edge_in_hse06_ev": 1.05, "above_valence_edge_in_r2scan_ev": 3.87, "notes_on_hse06": ["Here a carrier lies mainly on the film's atoms beyond the defect's first neighbours at charge 0 and −1, in a trap that the film has anyway or that the defect made."]}, {"charges": "+1/−1", "above_valence_edge_in_hse06_ev": 4.55, "below_conduction_edge_in_hse06_ev": 0.9, "above_valence_edge_in_r2scan_ev": 3.86, "notes_on_hse06": ["Here a carrier lies mainly on the film's atoms beyond the defect's first neighbours at charge −1, in a trap that the film has anyway or that the defect made."]}], "states_in_hse06": [{"charge": "+1", "unpaired_electrons": 0, "lowest_of_the_charges_tried_at_fermi_levels": "below 4.55 eV", "formation_energy_in_hse06_ev": -4.02, "formation_energy_in_r2scan_ev": -3.42, "correction_included_in_hse06_ev": 0.05, "bonds_of_the_added_F": "Hf at 2.15, La at 2.46, La at 2.64 Å", "unpaired_electrons_tried_in_either_method": [0], "starts": {"HSE06": 2, "r²SCAN": 11}, "largest_force_ev_per_angstrom": 0.032, "relaxed_positions_of_atoms_that_moved_over_0.15_angstrom": {"Hf1": [4.24, 4.93, 10.56], "Hf3": [10.41, 0.91, 4.47], "Hf6": [11.99, 10.39, 6.43], "Hf7": [5.55, 2.28, 6.96], "Hf11": [6.63, 5.78, 7.31], "Hf12": [2.87, 11.01, 0.48], "Hf13": [8.71, 8.36, 7.06], "Hf14": [7.07, 3.39, 9.71], "Hf15": [0.77, 11.47, 2.88], "Hf16": [0.14, 8.79, 0.43], "Hf17": [10.15, 6.0, 1.87], "Hf19": [5.41, 8.05, 9.43], "Hf20": [2.02, 5.83, 2.24], "La23": [3.42, 2.54, 1.79], "La25": [11.74, 7.14, 4.82], "La26": [2.98, 6.49, 7.61], "La27": [9.23, 5.83, 10.47], "La29": [6.99, 0.86, 3.44], "La30": [3.56, 0.18, 5.17], "La31": [2.51, 2.58, 8.36], "La32": [2.9, 10.44, 8.77], "La34": [9.0, 0.72, 7.64], "La35": [5.1, 5.46, 4.05], "La36": [9.17, 4.18, 5.22], "La37": [8.6, 9.56, 10.29], "La38": [0.08, 0.6, 10.73], "La39": [1.7, 3.44, 4.85], "La40": [3.9, 8.84, 3.03], "O42": [9.58, 0.33, 9.83], "O44": [-0.89, 0.5, 6.43], "O46": [8.65, 3.27, 10.91], "O47": [7.79, 4.95, 8.71], "O48": [9.97, 2.89, 7.1], "O50": [0.85, 10.59, 4.8], "O51": [2.86, 0.44, 10.46], "O52": [10.63, 8.74, 6.31], "O53": [8.68, 1.76, 4.84], "O54": [3.62, 2.6, 6.28], "O55": [6.08, 10.53, 2.54], "O56": [11.29, 2.68, 4.34], "O57": [5.55, 9.78, 10.41], "O60": [4.12, 9.26, 0.65], "O61": [2.58, 4.88, 9.42], "O62": [9.3, 4.35, 2.8], "O63": [3.04, 6.76, 3.72], "O64": [4.67, 6.97, 11.21], "O66": [1.81, 11.86, 7.05], "O68": [0.18, 6.01, 3.07], "O69": [10.86, 9.74, 10.89], "O70": [7.23, 2.12, 8.11], "O72": [8.4, 5.83, 0.75], "O73": [2.23, 1.51, 3.71], "O74": [8.49, 10.09, 8.04], "O75": [8.16, 6.38, 6.18], "O76": [6.76, 7.84, 7.81], "O77": [1.39, 3.88, 1.51], "O78": [6.21, 4.7, 11.18], "O80": [2.74, 5.7, 12.15], "O81": [10.96, 1.46, -0.06], "O84": [6.28, 4.08, 6.18], "O85": [4.49, 8.95, 7.75], "O86": [11.04, 5.27, 6.06], "O87": [10.37, 7.41, 0.36], "O89": [1.65, 9.68, 11.36], "O90": [11.37, 0.49, 2.79], "O91": [0.1, 9.81, 2.1], "O92": [1.92, 7.76, 1.47], "O93": [3.18, 4.31, 3.29], "O94": [5.69, 2.6, 2.61], "O97": [1.7, 0.59, 0.92], "O98": [0.41, 2.88, 9.29], "O99": [0.84, -1.39, 8.54], "O103": [3.79, 3.03, 11.42], "O105": [10.96, 4.76, 0.34], "O106": [3.01, 8.03, 9.55], "O107": [2.84, 10.94, 2.57], "O108": [4.59, 0.9, 8.47], "O109": [5.82, 0.97, 5.56], "F110": [8.75, 11.03, 3.82]}}, {"charge": "0", "unpaired_electrons": 1, "carriers": "some trapped elsewhere in the film", "formation_energy_in_hse06_ev": 0.68, "formation_energy_in_r2scan_ev": 0.42, "bonds_of_the_added_F": "Hf at 2.17, La at 2.47, La at 2.63 Å", "atoms_with_most_spin": [{"atom": "La31", "spin": 0.27, "from_the_added_atom_angstrom": 7.2, "bonds": "O at 2.31, O at 2.35, O at 2.52, O at 2.67, O at 2.74, O at 2.77, O at 2.89, O at 3.00 Å"}, {"atom": "La39", "spin": 0.2, "from_the_added_atom_angstrom": 5.9, "bonds": "O at 2.32, O at 2.36, O at 2.37, O at 2.39, O at 2.55 Å"}], "other_minima": [{"uncorrected_energy_over_this_in_hse06_ev": 0.06, "unpaired_electrons": 1}], "unpaired_electrons_tried_in_either_method": [1], "starts": {"HSE06": 4, "r²SCAN": 26}, "largest_force_ev_per_angstrom": 0.019, "relaxed_positions_of_atoms_that_moved_over_0.15_angstrom": {"Hf1": [4.24, 4.9, 10.55], "Hf3": [10.44, 0.89, 4.49], "Hf6": [12.0, 10.33, 6.44], "Hf7": [5.54, 2.26, 6.96], "Hf11": [6.62, 5.75, 7.31], "Hf12": [2.86, 11.01, 0.47], "Hf13": [8.7, 8.34, 7.06], "Hf14": [7.07, 3.37, 9.7], "Hf15": [0.76, 11.47, 2.88], "Hf16": [0.13, 8.77, 0.46], "Hf17": [10.13, 5.98, 1.87], "Hf20": [2.01, 5.81, 2.24], "La23": [3.41, 2.53, 1.83], "La25": [11.74, 7.12, 4.83], "La27": [9.23, 5.81, 10.47], "La28": [11.05, 2.79, 1.79], "La29": [7.01, 0.85, 3.45], "La30": [3.56, 0.17, 5.14], "La31": [2.42, 2.44, 8.25], "La32": [2.91, 10.41, 8.79], "La34": [9.01, 0.71, 7.64], "La35": [5.09, 5.43, 4.05], "La36": [9.17, 4.14, 5.23], "La37": [8.58, 9.54, 10.29], "La38": [0.08, 0.55, 10.73], "La39": [1.65, 3.45, 4.93], "La40": [3.9, 8.82, 3.02], "O41": [1.24, 7.9, 6.97], "O42": [9.57, 0.31, 9.82], "O44": [-0.92, 0.4, 6.44], "O46": [8.66, 3.25, 10.91], "O47": [7.8, 4.94, 8.71], "O48": [9.99, 2.89, 7.09], "O50": [0.82, 10.6, 4.78], "O51": [2.84, 0.44, 10.46], "O52": [10.61, 8.71, 6.31], "O53": [8.7, 1.71, 4.88], "O54": [3.65, 2.59, 6.26], "O55": [6.08, 10.53, 2.53], "O56": [11.24, 2.7, 4.32], "O57": [5.57, 9.76, 10.41], "O60": [4.11, 9.24, 0.64], "O61": [2.57, 4.89, 9.47], "O62": [9.28, 4.33, 2.8], "O63": [3.04, 6.75, 3.72], "O66": [1.9, 11.67, 7.05], "O68": [0.16, 6.01, 3.06], "O69": [10.84, 9.71, 10.91], "O70": [7.24, 2.1, 8.1], "O72": [8.39, 5.81, 0.76], "O73": [2.22, 1.5, 3.69], "O74": [8.46, 10.07, 8.04], "O75": [8.16, 6.37, 6.18], "O76": [6.75, 7.82, 7.81], "O77": [1.37, 3.87, 1.5], "O78": [6.24, 4.71, 11.18], "O80": [2.72, 5.7, 12.19], "O81": [10.95, 1.42, -0.05], "O84": [6.29, 4.06, 6.18], "O85": [4.51, 8.96, 7.75], "O86": [11.04, 5.26, 6.02], "O87": [10.37, 7.39, 0.37], "O89": [1.63, 9.67, 11.37], "O90": [11.36, 0.49, 2.79], "O91": [0.07, 9.81, 2.11], "O92": [1.91, 7.76, 1.48], "O93": [3.17, 4.3, 3.3], "O94": [5.7, 2.59, 2.64], "O95": [1.53, 4.45, 7.01], "O97": [1.69, 0.58, 0.91], "O98": [0.4, 2.9, 9.29], "O99": [0.76, -1.33, 8.59], "O103": [3.84, 3.05, 11.49], "O105": [10.94, 4.75, 0.34], "O106": [3.02, 8.03, 9.56], "O107": [2.84, 10.92, 2.56], "O108": [4.59, 0.9, 8.45], "O109": [5.83, 0.94, 5.56], "F110": [8.77, 11.01, 3.82]}}, {"charge": "−1", "unpaired_electrons": 0, "carriers": "some trapped elsewhere in the film", "lowest_of_the_charges_tried_at_fermi_levels": "above 4.55 eV", "formation_energy_in_hse06_ev": 5.08, "formation_energy_in_r2scan_ev": 4.29, "correction_included_in_hse06_ev": 0.09, "bonds_of_the_added_F": "Hf at 2.25, La at 2.46, La at 2.58 Å", "trapped_pairs": [{"what": "a pair of electrons", "mainly_on": [{"atom": "Hf3", "share": 0.26, "from_the_added_atom_angstrom": 2.3, "bonds": "O at 2.00, O at 2.00, O at 2.09, O at 2.16, F at 2.25 Å"}, {"atom": "Hf6", "share": 0.26, "from_the_added_atom_angstrom": 4.0, "bonds": "O at 2.07, O at 2.07, O at 2.13, O at 2.14, O at 2.15 Å"}, {"atom": "La34", "share": 0.12, "from_the_added_atom_angstrom": 4.3, "bonds": "O at 2.33, O at 2.37, O at 2.43, O at 2.45, O at 2.62, O at 3.13 Å"}]}], "other_minima": [{"uncorrected_energy_over_this_in_hse06_ev": 0.15, "unpaired_electrons": 0}, {"uncorrected_energy_over_this_in_hse06_ev": 0.49, "unpaired_electrons": 2}], "unpaired_electrons_tried_in_either_method": [0, 2], "starts": {"HSE06": 4, "r²SCAN": 38}, "largest_force_ev_per_angstrom": 0.05, "relaxed_positions_of_atoms_that_moved_over_0.15_angstrom": {"Hf3": [10.6, 0.96, 4.56], "La33": [7.88, 8.91, 3.29], "La36": [9.36, 4.16, 5.08], "La39": [1.65, 3.28, 4.96], "O44": [0.55, 1.36, 5.92], "O48": [10.17, 2.88, 7.08], "O53": [8.81, 1.78, 4.88], "O55": [6.13, 10.61, 2.53], "O56": [11.27, 2.91, 4.2], "O75": [7.49, 5.55, 5.45], "O90": [11.44, 0.63, 2.78], "O91": [0.49, 10.54, 1.2], "F110": [8.81, 11.15, 3.71]}}]}